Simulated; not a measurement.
{"formula": "La4Sn2As", "space_group": "I-42d", "property": "Mössbauer parameters", "of": {"nucleus": "119Sn"}, "method": {"name": "r²SCAN", "program": "dft", "known_error": "In our tests its isomer shifts missed 27 measured ones by 0.12 mm/s on average, and its splittings were typically a quarter off, and too large for tin(II)."}, "notes": ["The parameters are for atoms at rest. Velocities are for the γ ray of 23.87 keV. The splitting has the sign of eQVzz, for the excited level's tabulated quadrupole moment Q of −132 mb (Stone, IAEA, INDC(NDS)-0833, 2021).", "The hyperfine field rests on the calculated magnetic order, leaves out its orbital and dipolar parts, and isn't given as a value. At Sb in Pd₂MnSb it was 15% too large (Phys. Rev. C 13, OSTI 7362589).", "The isomer shift is against CaSnO₃ or SnO₂, from the density at the nucleus by a straight line that is fitted to the measured shifts of 27 sites. How well it ranks similar crystals hasn't been tested.", "Spin–orbit coupling is left out, which can move the gradients at and beside Sn. In our tests it moved some heavy elements' by next to nothing, and Bi's in Bi₂Se₃ by over half.", "The gradients are those of the magnetic state, whose order, uneven filling of the orbitals or slight distortion can give a site a gradient or an asymmetry that the structure's symmetry forbids.", "Where the asymmetry is near 1, the signs and Vzz's axis say little."], "caution": "The crystal's structure or ground state is in some doubt; see the notes after the results.", "structure": {"cell": {"a": 9.613, "c": 9.744}, "sites": [["La", "16e", 0.0695, 0.1906, 0.3021], ["Sn", "8d", 0.3795, 0.25, 0.125], ["As", "4a", 0, 0, 0]], "relaxed_in": "r²SCAN", "starting_structure": "a guess, made by putting other elements into a structure that a learned potential had relaxed, and scaling its cell"}, "values": {"sites": {"Sn": {"isomer_shift_mm_per_s": 1.91, "quadrupole_splitting_mm_per_s": -0.4, "Vzz_1e21_V_per_m2": 4.38, "asymmetry": 0.83, "Vzz_axis": "at right angles to c", "contact_hyperfine_field_T": null}}}, "ground_state": {"method": "r²SCAN", "program": "dft", "energy_above_hull_meV_per_atom": 44, "magnetic_order": "ferromagnetic", "kind_of_order_is_decided_in_this_method": false}, "notes_on_the_results": {"notes": ["At Sn the calculation gives a contact hyperfine field of −2.7 T, counted as positive along the crystal's net spin moment.", "By Löwdin's projections, Sn's valence shell holds 1.38 s and 3.19 p electrons, of which the p orbital along the axis of Vzz holds 1.06 electrons, and the two across it 1.06 each on average. These counts move charge from anions to cations, so they compare only between sites with like neighbours, and to about 0.03 electron. In our tests an imbalance of under 0.2 electron followed the gradient poorly. In a few test crystals an s electron was worth about +3.6 mm/s of shift, and a p electron −0.4.", "The remaining notes are on the crystal's structure and ground state.", "The magnetic order is undecided, since the lowest states are too close to rank with confidence. DFT often gives a metal weak moments that the real one lacks, so this one's may not be real."]}, "run_times": {"this_property": ["r²SCAN single point with electric field gradients, 2 runs (14 atoms, spin-polarised): 55 s (192 k-points) and 80 s (8×8×8 k-mesh) on 16 vCPUs (AMD EPYC).", "r²SCAN single point (14 atoms, 192 k-points, spin-polarised): 74 s on 16 vCPUs (AMD EPYC).", "Together these used 56 vCPU-minutes."]}}